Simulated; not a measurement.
{"formula": "CsYbCoS3", "space_group": "Cmcm", "property": "magnetic ground state among collinear orders", "method": {"name": "r²SCAN+rVV10", "program": "dft", "known_error": "On compounds of Ce, Yb and the actinides in our tests, it told rightly whether a magnet has a net moment or is an antiferromagnet in 29 of 41, and gave moments to 30 of 43 that have no magnetic order."}, "notes": ["The moments are spins alone, and a site's is that within a sphere whose radius is about 0.4 of its atom's shortest bond.", "A label such as S2 counts that element's sites, in the structure's order.", "The values with spin–orbit coupling rest on a further run, with no atom moved and the spins started along c. All the others leave it out.", "r²SCAN binds trivalent Yb too weakly, by about 0.6 eV for each Yb atom beyond its usual error, and divalent YbCl₂ by 0.4, in our tests against measurement. It also puts Yb's filled 4f levels too high, which narrows the gap of a compound of divalent Yb or closes it.", "r²SCAN+rVV10 can give a metal moments that are too large, or that the real one lacks, and can choose the wrong order."], "caution": "Some of these results are doubtful; see the notes after them.", "structure": {"cell": {"a": 3.918, "b": 15.216, "c": 10.36}, "sites": [["Cs", "4c", 0, 0.263, 0.25], ["Yb", "4a", 0, 0, 0], ["Co", "4c", 0, 0.5372, 0.25], ["S", "4c", 0, 0.9527, 0.25], ["S", "8f", 0, 0.386, 0.5639]], "relaxed_in": "r²SCAN+rVV10", "starting_structure": "a calculated one from the Materials Project"}, "values": {"magnetic_order": "antiferromagnetic", "kind_of_order_is_decided_in_this_method": true, "net_moment_μB_per_formula_unit": 0.0, "site_moments_μB": {"Yb": [0.66, -0.66], "Co": [2.27, -2.27], "S2": [0.08, -0.08]}, "with_spin_orbit": {"sizes_of_spin_moments_μB": {"Yb": 0.58, "Co": 2.26}}, "without_it_on_the_same_k_points": {"sizes_of_spin_moments_μB": {"Yb": 0.66, "Co": 2.27}}, "list_of_orders": [{"order": "the ground state's order (spins opposed in all of the Co–Co pairs at 3.93 Å, none at 5.30 Å, all of the Yb–Yb pairs at 5.18 Å and half of the Co–Yb pairs at 7.52 Å)", "energy_meV_per_magnetic_atom": -24}, {"order": "spins opposed in none of the Co–Co pairs at 3.93 Å, all at 5.30 Å, none of the Yb–Yb pairs at 5.18 Å and half of the Co–Yb pairs at 7.52 Å", "energy_meV_per_magnetic_atom": -13.8}, {"order": "spins opposed in all of the Co–Co pairs at 3.93 Å, all at 5.30 Å, none of the Yb–Yb pairs at 5.18 Å and none of the Co–Yb pairs at 7.52 Å", "energy_meV_per_magnetic_atom": -13.2}, {"order": "parallel spins", "energy_meV_per_magnetic_atom": 0}, {"order": "Co opposed to Yb (spins opposed in none of the Co–Co pairs at 3.93 Å, none at 5.30 Å, none of the Yb–Yb pairs at 5.18 Å and all of the Co–Yb pairs at 7.52 Å)", "energy_meV_per_magnetic_atom": 1.4}]}, "ground_state": {"method": "r²SCAN+rVV10", "program": "dft", "energy_above_hull_meV_per_atom": 0}, "notes_on_the_results": {"notes": ["By their coarse meshes of k-points, the list's energies can be several meV off.", "Co spins are opposed in all of the Co–Co pairs at 3.92 Å and in none at 5.30 Å. Yb spins are opposed in all of the Yb–Yb pairs at 3.92 Å and in all at 5.18 Å.", "This is the lowest state found from 11 collinear starts. The list's distances and energies, per Yb or Co atom, are from rougher runs with fewer k-points, on the structure relaxed from parallel spins. With the two compared states relaxed and with the full k-points, this state lies 25 meV per Yb or Co atom below parallel spins. The list leaves out further states, from −12.9 up.", "With an open 4f shell on Yb, the crystal may really have a gap: in our tests r²SCAN left none in NaYbS₂, to which HSE06 gave 2.2 eV."]}}